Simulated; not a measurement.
{"formula": "V2Mn3Ga3", "space_group": "Immm", "property": "electric field gradients and quadrupole couplings", "method": {"name": "r²SCAN", "program": "dft", "known_error": "In our tests on 74 crystals, none a known magnet or with a U, 83 quadrupole couplings lay typically 10% from the measured ones, but small ones can be far off, and in four salts with nearly degenerate d orbitals Fe's Mössbauer splittings were mostly 1.6 to 3 times too large."}, "notes": ["The gradients are for atoms at rest. Vzz is the tensor's principal value of largest size. A coupling is the size of eQVzz/h, for the isotope's tabulated quadrupole moment Q (Stone, IAEA, INDC(NDS)-0833, 2021). A site's number counts its element's sites in the structure's order.", "The remaining notes are on the crystal's structure and ground state.", "r²SCAN can give a metal moments that are too large, or that the real one lacks, and can choose the wrong order.", "r²SCAN's large moments on Mn made several metals' volumes over 5% too large in our tests."], "caution": "Some of these results are doubtful; see the notes after them.", "structure": {"cell": {"a": 3.269, "b": 4.175, "c": 16.523}, "sites": [["V", "4i", 0, 0, 0.2556], ["Mn", "2a", 0, 0, 0], ["Mn", "4j", 0.5, 0, 0.3757], ["Ga", "2c", 0.5, 0.5, 0], ["Ga", "4j", 0.5, 0, 0.1312]], "relaxed_in": "r²SCAN", "starting_structure": "a calculated one from the Alexandria database"}, "values": {"sites": {"V": {"Vzz_1e21_V_per_m2": 1.84, "asymmetry": 0.6, "isotope": "51V", "quadrupole_coupling_size_MHz": 2.31, "highest_NQR_line_MHz": 0.476}, "Mn1": {"Vzz_1e21_V_per_m2": 0.94, "asymmetry": 0.74, "isotope": "55Mn", "quadrupole_coupling_size_MHz": 7.48, "highest_NQR_line_MHz": 2.06}, "Mn2": {"Vzz_1e21_V_per_m2": -2.8, "asymmetry": 0.21, "isotope": "55Mn", "quadrupole_coupling_size_MHz": 22.3, "highest_NQR_line_MHz": 6.63}, "Ga1": {"Vzz_1e21_V_per_m2": 1.38, "asymmetry": 0.51, "Vzz_axis": "along b", "isotope": "69Ga", "quadrupole_coupling_size_MHz": 5.72, "highest_NQR_line_MHz": 2.98}, "Ga2": {"Vzz_1e21_V_per_m2": 1.7, "asymmetry": 0.39, "Vzz_axis": "along a", "isotope": "69Ga", "quadrupole_coupling_size_MHz": 7.02, "highest_NQR_line_MHz": 3.6}}}, "ground_state": {"method": "r²SCAN", "program": "dft", "energy_above_hull_meV_per_atom": 32, "magnetic_order": "ferrimagnetic", "kind_of_order_is_decided_in_this_method": false}, "notes_on_the_results": {"notes": ["By Löwdin's projections, Ga1's p orbital along the axis of Vzz holds 0.86 electrons, and the two across it 0.90 each on average; Ga2's p orbital along the axis of Vzz holds 0.88 electrons, and the two across it 0.93 each on average. These counts move charge from anions to cations, so they compare only between sites with like neighbours, and to about 0.03 electron. In our tests an imbalance of under 0.2 electron followed the gradient poorly.", "At V, Mn1 and Mn2, a coarser mesh of k-points may change the gradient by up to a quarter, or by 0.04 × 10²¹ V/m² where it is small.", "The gradients are those of the magnetic state, whose order, uneven filling of the orbitals or slight distortion can give a site a gradient or an asymmetry that the structure's symmetry forbids. Where it makes a site's atoms differ, the largest is given. Vzz runs from +1.55 to +1.84 at V and from −2.80 to −2.22 at Mn2. An NQR line leaves out the hyperfine field of that order, which would split it.", "The remaining notes are on the crystal's structure and ground state.", "The magnetic order is undecided, since the lowest states are too close to rank with confidence.", "In its magnetic order, a distortion shifts atoms by up to 0.03 Å, which is averaged out in the structure that is given."]}, "run_times": {"this_property": ["r²SCAN single point with electric field gradients, 2 runs (8 atoms, spin-polarised): 1.7 min (1,600 k-points) and 3.2 min (3,840 k-points) on 16 vCPUs (AMD EPYC).", "r²SCAN single point (8 atoms, 960 k-points, spin-polarised): 66 s on 16 vCPUs (AMD EPYC).", "Together these used 95 vCPU-minutes."]}}